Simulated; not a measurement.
{"material": "amorphous SiO₂/largely crystalline HfO₂ with an oxide layer of 50% Gd and 50% Ti", "family": "dipole layers between amorphous silica and largely crystalline hafnia", "design": {"dopant": "Gd", "codopant": "Ti", "share": 50}, "added_cations_1e14_per_cm2": {"Gd": 3.63, "Ti": 3.63}, "method": "Learned potentials made this structure. NEP89 quenched the two films, and PET-MAD relaxed them, and then, with every mass set to 25 u, melted the middle of the stack at 5000 K, held it at 3200 K for 4.5 ps, cooled it to 1400 K in 9 ps and then to 100 K, and relaxed it. r²SCAN in VASP at 420 eV (PAW, Γ point, dipole correction) then relaxed it for up to 12 steps, towards 0.12 eV/Å. Atoms tagged 0 stayed where the potentials put them, and those tagged 2 moved as one body. A threshold shift is the vacuum step of a blank, which is the same stack with a layer of HfO₂, less this stack's. The learned potential is poor for open 4f shells, so it melted Y in place of Gd, and only the DFT relaxation tells the two apart. There Gd is trivalent, with its 4f electrons held in the core, so their levels are left out of the gap. Our DFT code has no PAW file of Eu, Gd or Yb with 4f in the core, so VASP calculated these cells. The undoped ones are our DFT code's.", "check_against_measurements": "This method missed its check: for six elements, differences between mean shifts were 0.32 V off, where 0.25 was allowed and predicting no change gives 0.44. That supports a large change's direction, and not its size. The other quantities are unchecked. Measured with Gd alone, in other stacks: about −0.35 V from a cap of unknown dose, though +0.11 V without the gate's silicon overlayer (Caraveo-Frescas et al., Applied Physics Letters, 2012). Measured with Ti alone, in other stacks: about +0.25 V for 1 nm of its oxide (Maeng et al., Applied Physics Letters 96, 082905, 2010).", "limits": "There is no silicon channel, gate metal or fixed charge, and the layer was put at the interface by hand. The potentials have no explicit long-range electrostatics. PET-MAD's energies favour large dipoles more than r²SCAN's do, so it probably exaggerates differences between layers. The slab's free faces can set its gap. The melt's height is fixed by an assumed volume for each oxide, which the added thickness mostly repeats.", "note": "This is one small glass. Its step scatters from glass to glass by 0.6 to 1.2 V, depending on the layer, so only the mean of many is a prediction. A state's shares are of its weight inside VASP's PAW spheres, and another division would give other shares.", "zero_of_the_shifts": "The blank only adds HfO₂ to HfO₂, which should shift nothing, yet its vacuum step lies 0.26 ± 0.05 V from that of the stack with no layer, for an unknown cause. So the zero of these shifts is unsure by about that much, and those from the blank were mostly more negative than the measured ones.", "threshold_shift_of_all_cells_V": {"mean": -0.309, "standard_error": 0.072, "cells": 126, "mean_from_the_stack_with_no_layer": -0.04}, "r2SCAN": {"vacuum_step_hafnia_less_silica_eV": -1.688, "slab_gap_eV": 3.156, "highest_filled_state_shares": {"O": 0.93, "Si": 0.0, "Hf": 0.06, "Gd": 0.0, "Ti": 0.01}, "lowest_empty_state_shares": {"O": 0.08, "Si": 0.0, "Hf": 0.04, "Gd": 0.01, "Ti": 0.86}, "threshold_shift_V": 0.071, "largest_force_left_eV_per_angstrom": 0.274, "dopants": {"Gd": {"effective_coordination_number": 4.91, "oxygen_bond_angstrom": 2.279, "share_of_its_oxygens_on_Si": 0.52, "share_of_its_oxygens_on_Hf": 0.48}, "Ti": {"effective_coordination_number": 4.55, "oxygen_bond_angstrom": 1.905, "share_of_its_oxygens_on_Si": 0.29, "share_of_its_oxygens_on_Hf": 0.71}}, "Si_O_Si_bridges": 40, "oxygens_on_one_Si": 16, "O_O_bonds": 0}, "structure_from_the_learned_potentials": {"cell_angstrom": [10.5, 10.5, 29.0], "elements": "O O O O Si O Si O O O O O Si O O Si Si Si O Si Si O O O Si O Si O O Si O O O Si O O O O O Si Si O O Si O O O O O Si Si O O O O O O Si Si O Si O O O Si Si O O Si O O Si O O Hf Hf O O O O O O O O O Hf Hf O Hf O Hf Hf Hf Hf O O Hf O Hf O O O O O O O O Hf Hf O Hf Hf Hf O O O Hf O O O O O O Hf O Hf O O O O O O Hf Hf O O O Hf O O O O Hf Hf Gd O O O Ti O Ti O O O O Gd O O O Gd Gd Ti O Ti O O", "tags": "1011000011011110101110010000111011011111000100010111010000001110010100101121121211222112121112222122121112122222112222212112111112122121111222121111111111111111111111", "positions_angstrom": [[10.256, 3.18, 14.169], [8.443, 6.073, 7.737], [5.026, 0.512, 11.67], [7.202, 9.875, 14.669], [9.724, 2.888, 8.218], [2.887, 0.908, 7.922], [4.263, 3.494, 6.89], [10.034, 6.24, 5.727], [0.642, 9.137, 10.122], [2.755, 8.468, 12.704], [4.219, 4.968, 6.223], [8.841, 6.012, 10.543], [3.725, 1.724, 9.035], [5.209, 7.247, 12.437], [10.12, 5.5, 12.797], [7.697, 0.242, 5.748], [3.979, 1.793, 11.895], [8.454, 5.959, 6.103], [7.544, 4.033, 9.564], [0.434, 4.666, 13.904], [5.691, 7.174, 14.022], [3.634, 6.554, 8.085], [2.22, 6.694, 5.921], [9.116, 3.496, 11.523], [1.938, 1.7, 6.836], [7.77, 4.581, 5.513], [6.352, 8.117, 6.007], [4.83, 7.526, 5.863], [7.372, 5.065, 12.596], [6.054, 0.604, 10.402], [5.205, 1.101, 9.121], [3.028, 2.708, 6.134], [8.896, 8.748, 8.804], [8.66, 5.25, 9.117], [8.655, 2.882, 7.03], [9.214, 1.918, 9.408], [4.947, 8.447, 14.686], [2.026, 4.539, 13.707], [7.09, 1.762, 10.889], [8.242, 2.737, 10.4], [7.491, 9.409, 8.391], [9.236, 10.458, 5.304], [0.541, 7.594, 7.821], [3.778, 7.738, 11.698], [6.641, 9.567, 5.275], [3.904, 3.24, 8.482], [10.012, 4.357, 8.853], [6.832, 9.818, 9.834], [6.643, 8.289, 7.59], [4.298, 6.867, 9.506], [9.431, 1.707, 13.881], [4.15, 8.382, 10.214], [7.672, 0.173, 7.382], [3.485, 6.245, 10.924], [0.144, 10.117, 7.589], [0.609, 8.67, 5.42], [5.844, 3.1, 6.719], [0.024, 8.908, 8.67], [0.727, 7.261, 6.221], [7.322, 1.73, 5.195], [8.827, 5.072, 11.911], [2.869, 1.452, 13.014], [5.719, 6.171, 9.602], [1.306, 0.767, 5.664], [0.179, 10.134, 5.959], [8.236, 8.656, 14.428], [0.671, 2.4, 7.637], [9.403, 8.73, 13.357], [3.73, 6.478, 6.488], [7.495, 7.1, 5.461], [3.094, 1.833, 10.511], [7.357, 3.101, 6.102], [9.453, 2.96, 18.312], [4.092, 8.753, 16.94], [7.469, 7.125, 23.376], [0.562, 3.641, 19.509], [2.104, 8.857, 19.819], [8.617, 1.875, 23.804], [3.075, 5.008, 16.685], [8.943, 3.626, 21.991], [10.168, 8.918, 20.209], [2.286, 6.514, 18.583], [3.367, 5.372, 23.802], [0.969, 3.622, 21.799], [0.93, 8.874, 23.757], [3.653, 9.432, 18.716], [10.084, 3.325, 16.431], [8.618, 8.873, 23.805], [7.376, 3.393, 18.396], [6.218, 3.627, 21.792], [5.815, 10.128, 16.058], [6.642, 10.339, 19.491], [1.272, 6.367, 16.743], [7.469, 3.625, 23.378], [3.373, 8.879, 23.801], [6.176, 8.876, 23.746], [4.809, 8.877, 22.271], [5.932, 1.571, 16.146], [10.06, 8.876, 22.282], [3.372, 1.876, 23.8], [1.396, 10.14, 14.605], [3.688, 3.625, 21.983], [7.283, 7.319, 14.278], [1.632, 2.285, 16.083], [0.661, 4.547, 17.645], [3.693, 7.126, 21.991], [0.09, 5.258, 15.397], [4.808, 1.877, 22.271], [7.472, 0.124, 23.378], [0.928, 1.877, 23.759], [10.06, 1.876, 22.283], [2.222, 3.624, 23.381], [0.797, 0.028, 19.599], [8.007, 3.677, 16.372], [8.941, 7.128, 21.986], [6.172, 5.376, 23.748], [2.222, 7.125, 23.382], [6.219, 7.124, 21.79], [0.971, 7.128, 21.797], [2.597, 3.449, 19.158], [3.692, 0.128, 21.984], [5.268, 3.731, 18.021], [4.871, 5.788, 20.012], [2.227, 0.125, 23.383], [7.157, 9.738, 17.541], [6.666, 6.701, 19.747], [9.748, 1.108, 15.441], [1.338, 8.519, 16.499], [0.066, 1.797, 20.205], [0.924, 5.38, 23.75], [5.108, 8.879, 20.047], [8.614, 5.378, 23.801], [4.806, 5.375, 22.273], [3.718, 4.943, 18.626], [6.176, 1.878, 23.745], [4.996, 0.46, 18.441], [2.415, 0.56, 18.493], [2.916, 8.71, 15.149], [7.753, 8.511, 19.636], [8.945, 0.125, 21.992], [0.971, 0.124, 21.802], [6.22, 0.124, 21.792], [0.748, 7.271, 19.721], [10.056, 5.378, 22.277], [6.468, 3.212, 14.785], [2.515, 6.769, 15.095], [10.448, 5.413, 20.196], [9.061, 8.633, 15.922], [10.465, 9.899, 16.142], [4.803, 3.146, 12.195], [3.457, 4.854, 14.885], [10.1, 7.214, 18.011], [3.69, 0.352, 15.554], [7.152, 6.98, 17.729], [7.564, 4.995, 19.534], [0.563, 9.552, 12.24], [7.211, 1.713, 19.428], [10.19, 0.927, 12.733], [7.895, 2.088, 13.77], [3.853, 2.08, 17.274], [5.581, 5.014, 11.381], [8.39, 8.197, 17.848], [10.21, 10.258, 17.837], [2.35, 1.284, 14.739], [5.162, 5.655, 14.444], [4.1, 3.193, 15.106]]}, "structure_after_r2SCAN": {"cell_angstrom": [10.5, 10.5, 29.0], "elements": "O O O O Si O Si O O O O O Si O O Si Si Si O Si Si O O O Si O Si O O Si O O O Si O O O O O Si Si O O Si O O O O O Si Si O O O O O O Si Si O Si O O O Si Si O O Si O O Si O O Hf Hf O O O O O O O O O Hf Hf O Hf O Hf Hf Hf Hf O O Hf O Hf O O O O O O O O Hf Hf O Hf Hf Hf O O O Hf O O O O O O Hf O Hf O O O O O O Hf Hf O O O Hf O O O O Hf Hf Gd O O O Ti O Ti O O O O Gd O O O Gd Gd Ti O Ti O O", "tags": "1011000011011110101110010000111011011111000100010111010000001110010100101121121211222112121112222122121112122222112222212112111112122121111222121111111111111111111111", "positions_angstrom": [[10.263, 2.953, 14.148], [8.443, 6.073, 7.737], [5.006, 0.456, 11.652], [7.273, 9.595, 14.599], [9.724, 2.888, 8.218], [2.887, 0.908, 7.922], [4.263, 3.494, 6.89], [10.034, 6.24, 5.727], [0.703, 9.118, 10.092], [2.892, 8.227, 12.792], [4.219, 4.968, 6.223], [8.871, 5.97, 10.568], [3.722, 1.718, 9.026], [5.274, 6.912, 12.452], [10.141, 5.355, 12.836], [7.697, 0.242, 5.748], [3.896, 1.677, 11.886], [8.454, 5.959, 6.103], [7.56, 4.01, 9.58], [0.456, 4.424, 13.867], [5.812, 6.824, 14.016], [3.634, 6.554, 8.085], [2.22, 6.694, 5.921], [9.173, 3.422, 11.498], [1.938, 1.7, 6.836], [7.77, 4.581, 5.513], [6.352, 8.117, 6.007], [4.83, 7.526, 5.863], [7.387, 4.931, 12.548], [6.044, 0.587, 10.405], [5.207, 1.112, 9.125], [3.028, 2.708, 6.134], [8.898, 8.754, 8.819], [8.665, 5.254, 9.12], [8.655, 2.882, 7.03], [9.205, 1.88, 9.375], [5.062, 8.09, 14.699], [2.042, 4.263, 13.628], [7.048, 1.787, 10.885], [8.263, 2.689, 10.393], [7.491, 9.409, 8.391], [9.236, 10.458, 5.304], [0.541, 7.594, 7.821], [3.873, 7.498, 11.738], [6.641, 9.567, 5.275], [3.904, 3.24, 8.482], [10.012, 4.357, 8.853], [6.834, 9.817, 9.835], [6.643, 8.289, 7.59], [4.342, 6.776, 9.496], [9.429, 1.49, 13.837], [4.236, 8.246, 10.301], [7.672, 0.173, 7.382], [3.538, 6.077, 10.871], [0.144, 10.117, 7.589], [0.609, 8.67, 5.42], [5.844, 3.1, 6.719], [0.024, 8.908, 8.67], [0.727, 7.261, 6.221], [7.322, 1.73, 5.195], [8.857, 4.989, 11.91], [2.761, 1.16, 12.916], [5.762, 6.074, 9.515], [1.306, 0.767, 5.664], [0.179, 10.134, 5.959], [8.334, 8.393, 14.376], [0.671, 2.4, 7.637], [9.51, 8.519, 13.318], [3.73, 6.478, 6.488], [7.495, 7.1, 5.461], [3.056, 1.782, 10.483], [7.357, 3.101, 6.102], [9.617, 2.688, 18.29], [4.183, 8.462, 16.911], [7.726, 6.762, 23.286], [0.777, 3.298, 19.432], [2.27, 8.495, 19.719], [8.873, 1.512, 23.714], [3.22, 4.641, 16.59], [9.2, 3.263, 21.901], [10.374, 8.562, 20.14], [2.463, 6.187, 18.488], [3.623, 5.008, 23.712], [1.226, 3.259, 21.708], [1.186, 8.511, 23.667], [3.848, 9.085, 18.704], [10.217, 3.045, 16.402], [8.875, 8.51, 23.714], [7.571, 3.104, 18.373], [6.474, 3.264, 21.701], [5.908, 9.802, 15.993], [6.842, 10.006, 19.403], [1.424, 6.053, 16.67], [7.726, 3.262, 23.288], [3.629, 8.515, 23.71], [6.433, 8.513, 23.655], [5.065, 8.514, 22.181], [5.999, 1.248, 16.122], [10.317, 8.512, 22.192], [3.628, 1.512, 23.71], [1.527, 9.943, 14.58], [3.945, 3.262, 21.893], [7.405, 7.032, 14.252], [1.607, 1.914, 16.107], [0.838, 4.227, 17.592], [3.949, 6.762, 21.901], [0.196, 4.983, 15.386], [5.065, 1.514, 22.18], [7.728, -0.24, 23.287], [1.184, 1.513, 23.669], [10.316, 1.513, 22.193], [2.478, 3.26, 23.291], [0.975, -0.326, 19.516], [8.131, 3.38, 16.382], [9.198, 6.765, 21.896], [6.428, 5.013, 23.658], [2.478, 6.762, 23.292], [6.475, 6.76, 21.699], [1.227, 6.765, 21.707], [2.816, 3.154, 19.064], [3.948, -0.235, 21.894], [5.466, 3.454, 17.91], [5.058, 5.44, 19.929], [2.483, -0.239, 23.292], [7.254, 9.392, 17.46], [6.825, 6.415, 19.654], [9.766, 0.818, 15.347], [1.417, 8.174, 16.328], [0.281, 1.45, 20.119], [1.181, 5.016, 23.659], [5.35, 8.471, 19.96], [8.871, 5.015, 23.71], [5.062, 5.011, 22.183], [3.91, 4.653, 18.515], [6.432, 1.515, 23.654], [5.162, 0.131, 18.483], [2.612, 0.22, 18.489], [3.014, 8.43, 15.067], [7.965, 8.181, 19.528], [9.201, -0.238, 21.901], [1.227, -0.239, 21.712], [6.476, -0.239, 21.701], [0.927, 6.915, 19.636], [10.312, 5.015, 22.186], [6.498, 2.972, 14.851], [2.677, 6.435, 15.051], [10.678, 5.055, 20.126], [9.169, 8.36, 15.854], [10.608, 9.651, 16.01], [4.656, 3.046, 12.244], [3.52, 4.544, 14.771], [10.284, 6.882, 17.931], [3.83, 0.011, 15.492], [7.303, 6.638, 17.632], [7.741, 4.723, 19.49], [0.674, 9.463, 12.236], [7.393, 1.372, 19.323], [10.143, 0.774, 12.624], [7.896, 1.9, 13.735], [3.995, 1.739, 17.339], [5.67, 4.746, 11.224], [8.554, 7.871, 17.734], [10.423, 9.965, 17.748], [2.566, 1.124, 14.746], [5.282, 5.309, 14.479], [3.952, 2.739, 15.024]]}, "run_times": ["melt and quench of 2 cells with the learned potential PET-MAD, 64 runs (166 atoms): 3,699 to 5,642 s each on 4 vCPUs (AMD EPYC).", "r²SCAN relaxation in VASP, 128 runs (166 atoms): 1,316 to 18,866 s each on 16 vCPUs (AMD EPYC, Intel Xeon).", "HSE06 single point in VASP, 4 runs (166 atoms): 1,279 to 2,992 s each on 16 vCPUs (AMD EPYC, Intel Xeon)."]}